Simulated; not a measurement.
{"formula": "SrY2Si3O10", "space_group": "P-1", "property": "point defect", "of": {"defect": "Sr vacancy"}, "method": {"name": "HSE06 supercell at one k-point, with the atoms held where r²SCAN left them after a search in PBEsol, and corrected for its size", "program": "VASP 6.6.1, with our DFT code for the band gap and the permittivities, and pydefect 0.10.1 for the correction", "known_error": "This sort of defect wasn't checked systematically, but donors' levels deeper than 0.1 eV were 0.3 eV from measured ones on average, and anion vacancies' 0.5 eV; it binds localised holes less deeply than our study in r²SCAN, by up to 2 eV in the widest gaps."}, "notes": ["Charges from +2 to −2 were calculated, in a supercell of 64 atoms whose images lie 9.5 Å apart. There, at one mean-value k-point, away from Γ, VASP relaxed 49 defect structures with PBEsol, and then, with r²SCAN, the best at each charge that the defect held. A relaxation stops, often at its first step in the second functional, once it is predicted to gain under 4 meV more in the first or 8 meV in the second, and that gain is counted. One that runs out of steps may have up to 50 meV left. The size correction (after Kumagai and Oba) uses a static permittivity of 8.7 to 11.2 by axis.", "VASP then ran HSE06 on six of the defect's structures and on the perfect cell, with the atoms held. Those are the states that were stable in r²SCAN or might become so, and the hybrid hasn't tested any other charge. The valence-band top is the perfect cell's highest level, moved by r²SCAN's step from its k-point to the true top, and the gap of 6.8 eV is HSE06's by our DFT code.", "The remaining notes are on the crystal's structure and ground state.", "The gap in r²SCAN is typically 20 to 30% too narrow, by our tests."], "caution": "Some of these results are doubtful; see the notes after them.", "values": {"stable_charges": null, "transition_levels": null}, "structure": {"cell": {"a": 6.763, "b": 6.901, "c": 9.281, "alpha": 72.31, "beta": 86.39, "gamma": 88.05}, "sites": [["Sr", "2i", 0.0977, 0.4057, 0.3179], ["Y", "2i", 0.3406, 0.237, 0.6903], ["Y", "2i", 0.3609, 0.7458, 0.9927], ["Si", "2i", 0.1651, 0.8583, 0.3319], ["Si", "2i", 0.1726, 0.2272, 0.0412], ["Si", "2i", 0.3791, 0.755, 0.6273], ["O", "2i", 0.0303, 0.2781, 0.618], ["O", "2i", 0.0329, 0.7088, 0.0371], ["O", "2i", 0.1153, 0.0855, 0.2195], ["O", "2i", 0.2397, 0.8859, 0.4883], ["O", "2i", 0.2698, 0.5445, 0.7169], ["O", "2i", 0.3184, 0.3994, 0.0656], ["O", "2i", 0.3226, 0.1029, 0.9546], ["O", "2i", 0.3308, 0.7427, 0.2506], ["O", "2i", 0.3862, 0.8945, 0.7404], ["O", "2i", 0.4116, 0.2929, 0.4482]], "relaxed_in": "r²SCAN", "starting_structure": "a measured one from the Crystallography Open Database"}, "ground_state": {"method": "r²SCAN", "program": "our DFT code", "energy_above_hull_meV_per_atom": 0, "magnetic_order": "none"}, "notes_on_the_results": {"notes": ["Its levels in HSE06 aren't settled, since not every run finished soundly.", "Counting from the valence-band top, the study from r²SCAN's energies, in the same gap, has (+2/+1) at 0.90 eV; (+1/−1) unsettled at 1.02 eV; (−1/−2) at 1.87 eV. That study's energy at a charge of −1 isn't plain r²SCAN's, whose self-interaction tends to spread a carrier. The trapped hole's energy is taken from its orbital, as calculated in the same structure without that carrier. Not all of that study's levels are settled.", "These further numbers aren't settled. By HSE06's own states, at +2, +1, 0, −1 and −2, the metastable (−1/−2) lies 1.07 eV above the valence-band top, (+2/+1) lies 1.08 eV above the valence-band top and (+1/−2) lies 1.33 eV above the valence-band top."]}, "run_times": {"this_property": ["Our DFT code, r²SCAN single point (32 atoms, 24 k-points): 6 s on 16 vCPUs (AMD EPYC).", "Our DFT code, HSE06 single point with band energies (32 atoms, 18 k-points, bands at 1 k-point): 2.8 min on 16 vCPUs (AMD EPYC).", "Our DFT code, r²SCAN single point with band energies (32 atoms, 54 k-points, bands at 4 k-points): 13 s on 16 vCPUs (Intel Xeon).", "Our DFT code, r²SCAN DFPT Γ-point phonons, permittivity and Born charges with their ground state (32 atoms, 24 k-points, further k-points of its own for the field's response): 86 s on 16 vCPUs (AMD EPYC).", "pydefect, finite-size charge corrections, 42 runs: 2 to 5 s each on 4 vCPUs, summing to 1.7 min.", "Its runs, timed or not, include those on the perfect crystal, and the semilocal search for the defect's structures."]}}